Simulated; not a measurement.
{"formula": "CsTcH2Br8", "space_group": "P-1", "property": "refractive index and optical absorption", "method": {"name": "r²SCAN+rVV10 by independent particles, moved to HSE06's gap, without excitons, local fields, phonons or spin–orbit coupling", "program": "dft", "known_error": "We have no test on magnets, and in our tests on 54 other crystals with direct gaps over 1.2 eV, it missed the refractive index measured below the gap by 3% on average."}, "notes": ["The onsets share the error of HSE06's gap. In our one test on a magnet of a 4d or 5d metal HSE06's gap was about 2 eV wider than the measured one, and in 44 magnetic insulators of 3d metals it missed by 0.7 eV on average.", "The remaining notes are on the crystal's structure and ground state.", "Without a U, the gap in r²SCAN+rVV10 of a compound with moments on an open d shell can be several times too narrow.", "r²SCAN+rVV10 can choose the wrong magnetic order, or give one to a crystal that really has none."], "caution": "Some of these results are doubtful; see the notes after them.", "values": {"refractive_index_at_long_wavelengths": 2.3, "electronic_permittivity": 5.3, "refractive_index_at_589_nm": 2.4, "refractive_index_at_589_nm_by_polarisation": {"at 34° from a": 2.19, "nearly perpendicular to the ac plane": 2.24, "at 49° from c": 2.74}, "birefringence_at_long_wavelengths": 0.419, "birefringence_at_589_nm": 0.544, "abbe_number": null, "onset_of_direct_absorption_at_1_per_μm_eV": 1.0, "onset_above_band_gap_eV": 0.02, "onset_of_direct_absorption_at_10_per_μm_eV": 2.48, "direct_absorption_at_589_nm_per_μm": 8.2, "efficiency_of_an_ideal_solar_cell_0.5_μm_thick_by_direct_absorption_percent": 29.0}, "structure": {"cell": {"a": 6.408, "b": 6.605, "c": 9.385, "alpha": 82.4, "beta": 74.78, "gamma": 61.39}, "sites": [["Cs", "1a", 0, 0, 0], ["Tc", "1f", 0.5, 0, 0.5], ["H", "2i", 0.3933, 0.3263, 0.1489], ["Br", "2i", 0.1616, 0.3008, 0.6745], ["Br", "2i", 0.1977, 1.0017, 0.3772], ["Br", "2i", 0.33, 0.333, 0.0064], ["Br", "2i", 0.4646, 0.682, 0.6688]], "relaxed_in": "r²SCAN+rVV10", "starting_structure": "a calculated one from the Alexandria database"}, "ground_state": {"method": "r²SCAN+rVV10", "program": "dft", "energy_above_hull_meV_per_atom": 58, "magnetic_order": "antiferromagnetic"}, "notes_on_the_results": {"notes": ["Every transition is moved up by 0.82 eV, which makes the least direct gap 0.99 eV, as in HSE06. That is also its band gap, to within 0.02 eV.", "The transition across r²SCAN+rVV10's least direct gap is forbidden or nearly so: its Kane energy 2|p|²/m is under 0.01 eV. No transition at that point up to 3.0 eV higher has a mean Kane energy of 1 eV.", "Some polarisation reaches 1 per μm at 0.99 eV, and at 1.74 eV all of them do, a spread of 0.75 eV. The first polarisation lies at 17° from a and the last at 48° from b, 74° apart. In between, the strongest absorption falls back to 1.6 per μm, at 1.16 eV.", "Up to 8 eV, the mean ε₂, smoothed by 0.1 eV, has 6 peaks, of which the lowest in energy and the most prominent are 1.7 at 1.3 eV, 3.8 at 2.6 eV, 2.9 at 4.5 eV and 2.8 at 7.4 eV.", "Light of 589 nm lies above the direct gap, so the index there is the real part of a complex one, which we haven't tested and which can change fast with the wavelength. The mean index rises by 0.2962 from 656 to 486 nm, for an Abbe number of 4.7, which doesn't count, since the crystal absorbs at or near those wavelengths.", "The mean indices, the absorption, its onsets and the efficiency are from n and k averaged over the three principal polarisations, whose permittivities are the eigenvalues of the complex tensor. The electronic permittivity is the mean of those eigenvalues in the static limit, and so needn't be the mean index squared. At 589 nm the three polarisations have indices of 2.23, 2.30 and 2.67, and coefficients 4πk/λ of 1.6, 5.0 and 18 per μm. The principal polarisations aren't all linear here, so their indices differ from those of linear ones, which give the birefringence. The onsets that are given for single polarisations are for linear ones, which needn't be these. Where the polarisations differ much, a real film or powder can be far from their mean, depending on its grains' size and orientation.", "Sunlight (AM1.5G) offers 49.5 mA/cm² above the band gap of 0.98 eV, of which a film 500 nm thick on a mirror, with no reflection at its front, absorbs 45.8. With only the radiative loss of a perfect absorber with that gap, a film's efficiency would be 29.0%. That is as uncertain as the absorption near the edge.", "The shift exceeds the gap that it corrects, so the strength of the absorption near the edge is uncertain. Where that absorption is strong, the index is uncertain too, even at long wavelengths. In a magnet one shift for all transitions is crude, and those within an ion's own shell, which colour many such crystals, are missing."]}, "run_times": {"this_property": ["HSE06 single point with band energies, 3 runs (24 atoms, 12 k-points, spin-polarised): from 78 s (bands at 7 k-points) to 1.7 min (bands at 4 k-points) on 32 vCPUs (Intel Xeon), summing to 4.5 min.", "PBEsol+U single point, 6 runs (24 atoms, 8 k-points, spin-polarised): 19 to 30 s each on 4 vCPUs (Intel Xeon), summing to 2.2 min.", "PBEsol+U search for the lowest filling of the orbitals (24 atoms, 8 k-points, spin-polarised, light settings): 58 s on 4 vCPUs (Intel Xeon).", "r²SCAN+rVV10 single point with independent-particle optics (24 atoms, 144 k-points, 72-point k-mesh for the optics, 211 bands, k·p interpolation between the k-points, spin-polarised): 4.1 min on 16 vCPUs (Intel Xeon).", "r²SCAN+rVV10 single point with independent-particle optics (24 atoms, 144 k-points, 1 k-point for the optics, 41 empty bands, spin-polarised): 4.5 min on 16 vCPUs (Intel Xeon).", "Together these used 4.9 vCPU-hours."]}}